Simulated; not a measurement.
{"formula": "La4Ru2Zn", "space_group": "R-3m", "property": "orbital make-up of the electronic states", "method": {"name": "r²SCAN, with Löwdin's projections of the states", "program": "our DFT code", "known_error": "In our tests on 61 crystals, our DFT code and VASP agreed within 0.05 eV on a centre and 1 point on a share nine times in ten, but another choice of orbitals often changes a share by 10 to 60% of itself, and typically moves a centre by 0.1 eV, or by 0.3 for an early metal's d and 0.7 for a metal's p."}, "notes": ["Our DFT code projects the states on free atoms' orbitals, made orthogonal by Löwdin's method, and our own script averages over energy, so counts and shares are approximate.", "A shell's centre is the mean energy of the middle 80% of its filled states, over all its element's atoms, and its marks are the means around their 10% and 90% points. Its count includes its share of the bonds, so a formally empty shell has one too.", "In our tests against measurement (in arXiv:1505.05245 and arXiv:2007.11150), r²SCAN put the d states of Zn and Cd 1.6 to 3.2 eV too high.", "Energies are from the Fermi level, and states are counted down to −12 eV, or −17 for La 5d and Zn 3d. A shell may have gaps between its marks, so its centre is a mean and needn't be a level. Weight in a distant band can pull a mark far out, and the centre too.", "Densities of states are of both spins, and are converged to about 5%, except beside narrow peaks and in dips. Those at the Fermi level are averaged over about 0.1 eV, so beside a steep edge they take in its tail.", "The rest of the states lies in shells that aren't named, such as most elements' outer s, or in no orbital, as between the atoms. Most metals' empty p shells aren't projected on, so their neighbours' counts and shares take in part of that weight.", "The d shell of La is wide enough to take in part of the neighbours' states, so its weight in the filled states and at the Fermi level can be too high.", "The f shell of La is empty in the free atom, so its count is mixed in from other states, and its weight in the filled states and at the Fermi level depends much on the projection."], "structure": {"cell": {"a": 4.786, "c": 29.26}, "sites": [["La", "6c", 0, 0, 0.2061], ["La", "6c", 0, 0, 0.3853], ["Ru", "6c", 0, 0, 0.0883], ["Zn", "3a", 0, 0, 0]], "relaxed_in": "r²SCAN", "starting_structure": "a calculated one from the Alexandria database"}, "values": {"filled_shells": {"La 5d": {"electrons_per_atom": 2.2, "centre_eV": -1.76, "lower_mark_eV": -3.3, "upper_mark_eV": -0.3}, "La 4f": {"electrons_per_atom": 0.2, "centre_eV": -1.63, "lower_mark_eV": -2.5, "upper_mark_eV": -0.3}, "Ru 4d": {"electrons_per_atom": 7.5, "centre_eV": -1.9, "lower_mark_eV": -2.5, "upper_mark_eV": -1.1}, "Zn 3d": {"electrons_per_atom": 9.9, "centre_eV": -7.47, "lower_mark_eV": -7.5, "upper_mark_eV": -7.4}}, "states_at_the_fermi_level_per_eV_per_atom": 0.74, "mean_states_per_eV_per_atom_in_ranges_from_the_fermi_level": {"−1.5 to 0 eV": 0.76, "−0.3 to 0 eV": 0.65, "0 to 0.3 eV": 0.79, "0 to 1.5 eV": 1.03}, "shares_at_the_fermi_level_percent": {"La 5d": 63, "Ru 4d": 12, "La 4f": 5, "the rest": 19}, "states_at_the_fermi_level_per_eV_per_atom_of_its_element": {"La 5d": 0.82, "La 4f": 0.069, "Ru 4d": 0.32, "Zn 3d": 0.008}}, "ground_state": {"method": "r²SCAN", "program": "our DFT code", "energy_above_hull_meV_per_atom": 91, "magnetic_order": "none"}, "notes_on_the_results": {"notes": ["Within 1.5 eV of the Fermi level the density of states, per eV and atom and averaged over about 0.1 eV, is highest (1.95) at the lower end of that range. Within 1.5 eV of the Fermi level it is lowest (0.47) at −0.30 eV."]}, "run_times": {"this_property": ["Our DFT code, r²SCAN single point with density of states (7 atoms, 9×9×9 k-mesh, 16×16×16 k-mesh for the density of states): 61 s on 16 vCPUs (Intel Xeon)."]}}